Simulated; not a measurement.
{"formula": "SrSnSb", "space_group": "P4/nmm", "property": "electric field gradients and quadrupole couplings", "method": {"name": "r²SCAN+rVV10", "program": "dft", "known_error": "In our tests on 74 crystals, 83 quadrupole couplings of various elements lay typically 10% from the measured ones, and within 25% four times in five, though small ones can be far off."}, "notes": ["The gradients are for atoms at rest. Vzz is the tensor's principal value of largest size. A coupling is the size of eQVzz/h, for the isotope's tabulated quadrupole moment Q (Stone, IAEA, INDC(NDS)-0833, 2021).", "Spin–orbit coupling is left out, which can move the gradients at and beside Sn and Sb. In our tests it moved some heavy elements' by next to nothing, and Bi's in Bi₂Se₃ by over half."], "caution": "Some of these results are doubtful; see the notes after them.", "structure": {"origin_choice": 2, "cell": {"a": 4.636, "c": 9.524}, "sites": [["Sr", "2c", 0.25, 0.25, 0.1824], ["Sn", "2c", 0.25, 0.25, 0.5411], ["Sb", "2c", 0.25, 0.25, 0.83]], "relaxed_in": "r²SCAN+rVV10", "starting_structure": "a calculated one from the Alexandria database"}, "values": {"sites": {"Sr": {"Vzz_1e21_V_per_m2": 6.66, "asymmetry": 0.0, "isotope": "87Sr", "quadrupole_coupling_size_MHz": 49.1, "highest_NQR_line_MHz": 8.18}, "Sn": {"Vzz_1e21_V_per_m2": -18.5, "asymmetry": 0.0}, "Sb": {"Vzz_1e21_V_per_m2": 26.0, "asymmetry": 0.0, "Vzz_axis": "along c (towards a neighbouring Sn)", "isotope": "121Sb", "quadrupole_coupling_size_MHz": 342, "highest_NQR_line_MHz": 103}}}, "ground_state": {"method": "r²SCAN+rVV10", "program": "dft", "energy_above_hull_meV_per_atom": 68, "magnetic_order": "none"}, "notes_on_the_results": {"notes": ["By Löwdin's projections, Sb's p orbital along the axis of Vzz holds 1.05 electrons, and the two across it 1.38 each on average. These counts move charge from anions to cations, so they compare only between sites with like neighbours, and to about 0.03 electron. In our tests such counts followed large changes of a gradient, but not always those of about 10%.", "At Sr and Sn, a coarser mesh of k-points may change the gradient by up to a quarter, or by 0.04 × 10²¹ V/m² where it is small."]}, "run_times": {"this_property": ["r²SCAN+rVV10 single point with electric field gradients (6 atoms, 1,960 k-points): 8 s on 16 vCPUs (AMD EPYC).", "r²SCAN+rVV10 single point with electric field gradients (6 atoms, 968 k-points): 18 s on 4 vCPUs (AMD EPYC).", "r²SCAN+rVV10 single point (6 atoms, 432 k-points): 18 s on 4 vCPUs (AMD EPYC).", "Together these used 4.5 vCPU-minutes."]}}